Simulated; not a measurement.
{"formula": "YPt2Ge", "space_group": "Cmcm", "property": "optical response and colour of a metal", "method": {"name": "r²SCAN", "program": "dft", "known_error": "In our tests on 21 metals, its reflectance near 633 nm missed the measured one by 4 percentage points in the median, but by 19 to 28 in copper, TiN and AuAl₂, and in an earlier test by 38 in VN."}, "notes": ["The spectrum is that of independent particles, without local fields or spin–orbit coupling. The free electrons' damping isn't calculated, but taken as 0.1 eV. The transitions between bands are smeared by 0.1 eV, and their lifetimes, which would smooth peaks and dips, are left out.", "A reflectance is a flat surface's at normal incidence, and the colour is that of its mirror reflection in daylight. They and ε are means over polarisations. The film is free-standing and has that mean ε, and the sunlight is AM1.5G. The sphere is far smaller than the wavelength, and a value for a range is a mean over photon energy.", "The lowest plasmon is taken as the first energy at which ε₁ rises through zero with an ε₂ under 2, or under 5 if that zero is sharp. The strongest peak of energy loss can lie far higher. Over 8 eV ε₁ often grazes zero, so the plasmon can be many eV wide, and another zero could have counted. Its energy hasn't been tested against measurement."], "caution": "The crystal's structure or ground state is in some doubt; see the notes after the results.", "structure": {"cell": {"a": 3.918, "b": 10.278, "c": 7.16}, "sites": [["Y", "4c", 0, 0.0504, 0.25], ["Pt", "8f", 0, 0.3627, 0.051], ["Ge", "4c", 0, 0.7669, 0.25]], "relaxed_in": "r²SCAN", "starting_structure": "a calculated one from the Alexandria database"}, "values": {"unscreened_plasma_energy_of_free_electrons_eV": 3.68, "least_unscreened_plasma_energy_over_polarisations_eV": 2.94, "polarisation_of_plasmon_and_onset": "along a", "lowest_plasmon_eV": 15.98, "interband_onset_eV": null, "reflectance_percent": {"450 nm": 49, "550 nm": 48, "633 nm": 48, "650 nm": 48}, "permittivity_at_633_nm": {"ε1": 8.3, "ε2": 18}, "interband_ε2": {"0.5 eV": 19, "0.75 eV": 17, "1 eV": 18, "1.25 eV": 23, "1.5 eV": 21, "2 eV": 18, "3 eV": 14, "5 eV": 8.0}, "colour_CIELAB": {"L*": 74, "a*": 1, "b*": -1, "C*": 1}, "sunlight_absorbed_by_an_opaque_piece_percent": 50, "daylight_through_a_10_nm_film_percent": 24, "width_of_hyperbolic_range_eV": 0.0, "absorption_of_a_small_sphere_in_water_um2_per_um3": {"400 to 700 nm": 12, "700 to 1350 nm": 5.5}, "mean_interband_ε2_from_800_to_2500_nm": 20}, "ground_state": {"method": "r²SCAN", "program": "dft", "energy_above_hull_meV_per_atom": 9, "magnetic_order": "none"}, "notes_on_the_results": {"notes": ["The free electrons' plasma energy is 3.68 eV (4.7 along a, 2.9 along b and 3.1 along c). The plasmon is given for light polarised along a, where the crystal conducts best. That polarisation's ε₁ first rises through zero at 1.03 eV, but with an ε₂ of 15 that is too damped to count as a plasmon. The lowest zero that is sharp, or has little loss, is the plasmon at 15.98 eV.", "Up to 8 eV, the mean ε₂ of the transitions between bands has a local peak of 23 at 1.2 eV. For light polarised along a, the ε₂ of the transitions between bands is already over 1 at 0.3 eV, the lowest energy that is looked at, so no onset is given. A clear window, in which it stays under 1 just above the plasmon, is looked for only where the plasmon lies under 5 eV.", "At 633 nm, depending on the polarisation, it reflects 45% along a, 48% along b and 50% along c, a contrast of 5 points.", "The absorption of a small sphere of it in water has no strong, clear peak between 0.5 and 5 eV, but rises to 52 μm² per μm³ by 5 eV. The sphere's plasmon needs ε₁ near −3.5 and a small ε₂.", "From 5.22 eV to 6.50 eV, ε₁ is negative for one polarisation and positive for another, and that is the widest of several such stretches. But to count as hyperbolic it has to be larger in size than ε₂ in both, and no such range is 0.05 eV wide. Within that stretch it comes nearest at 5.51 eV, where ε is −1.2 + 8.6i along a, 1.1 + 7.9i along b and 0.79 + 9.5i along c.", "The remaining notes are on the crystal's structure and ground state.", "The crystal lies 9 meV per atom above another structure of this formula, one built by analogy with a form of YPd₂Ge, in space group Pnma."]}, "run_times": {"this_property": ["r²SCAN single point with independent-particle optics (8 atoms, 432 k-points, 73 empty bands): 42 min on 4 vCPUs (AMD EPYC)."]}}